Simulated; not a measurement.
{"formula": "MnNiGe", "space_group": "P6_3/mmc", "property": "Bader charges", "method": {"name": "r²SCAN, with Bader's analysis of the density", "program": "our DFT code", "known_error": "In our tests on over 100 crystals, our DFT code's and VASP's mean charges of an element differed by 0.01 e in the median, and by about 0.3 e at most, in perchlorates, where our DFT code's match a calculation with all the electrons."}, "notes": ["A Bader charge is not an oxidation state: in a salt it's usually smaller, and in an alloy it also counts how the atoms share the space.", "Our own script averages the atoms' charges, and gives any maximum of the density on a bond between two like atoms of a non-metal or metalloid to those atoms.", "Electrons between the atoms, as in an electride, count as an atom's unless the density has a maximum there.", "The remaining notes are on the crystal's structure and ground state.", "A non-collinear magnetic order, of which none was calculated, may be lower.", "r²SCAN can give a metal moments that are too large, or that the real one lacks, and can choose the wrong order.", "r²SCAN's large moments on Mn made several metals' volumes over 5% too large in our tests."], "caution": "The crystal's structure or ground state is in some doubt; see the notes after the results.", "structure": {"cell": {"a": 4.066, "c": 5.476}, "sites": [["Mn", "2a", 0, 0, 0], ["Ni", "2c", "1/3", "2/3", 0.25], ["Ge", "2d", "1/3", "2/3", 0.75]], "relaxed_in": "r²SCAN", "starting_structure": "a calculated one from the Materials Project"}, "values": {"mean_charges_e": {"Mn": 0.75, "Ni": -0.43, "Ge": -0.33}, "mean_basin_volumes_Å3": {"Mn": 10.9, "Ni": 12.8, "Ge": 15.6}}, "ground_state": {"method": "r²SCAN", "program": "our DFT code", "energy_above_hull_meV_per_atom": 39, "magnetic_order": "antiferromagnetic"}, "notes_on_the_results": {"notes": ["The remaining notes are on the crystal's structure and ground state.", "The crystal lies 39 meV per atom above another structure of this formula, one from our own calculations in space group P-62m.", "In its magnetic order, a distortion strains the crystal by up to 0.6% and shifts atoms by up to 0.02 Å, which is averaged out in the structure that is given."]}, "run_times": {"this_property": ["Our DFT code, r²SCAN single point with Bader charges (12 atoms, 720 k-points, spin-polarised): 42 s on 16 vCPUs (AMD EPYC)."]}}